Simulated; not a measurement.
{"formula": "Zr2Pd2GaBi", "space_group": "I-42d", "property": "Bader charges", "method": {"name": "r²SCAN, with Bader's analysis of the density", "program": "our DFT code", "known_error": "In our tests on over 100 crystals, our DFT code's and VASP's mean charges of an element differed by 0.01 e in the median, and by about 0.3 e at most, in perchlorates, where our DFT code's match a calculation with all the electrons."}, "notes": ["A Bader charge is not an oxidation state: in a salt it's usually smaller, and in an alloy it also counts how the atoms share the space.", "Our own script averages the atoms' charges, and gives any maximum of the density on a bond between two like atoms of a non-metal or metalloid to those atoms.", "The values leave out spin–orbit coupling.", "The remaining notes are on the crystal's structure and ground state.", "Without spin–orbit coupling, the gap in r²SCAN of a compound of Pb, Bi or Po can be far wider than the real one, as it is in PbTe and Bi₂Te₃."], "values": {"mean_charges_e": {"Zr": 1.66, "Pd": -1.37, "Ga": -0.13, "Bi": -0.44}, "mean_basin_volumes_Å3": {"Zr": 15.6, "Pd": 23.2, "Ga": 19.9, "Bi": 28.7}}, "structure": {"cell": {"a": 6.333, "c": 12.608}, "sites": [["Zr", "8c", 0, 0, 0.2434], ["Pd", "8d", 0.2371, 0.25, 0.125], ["Ga", "4a", 0, 0, 0], ["Bi", "4b", 0, 0, 0.5]], "relaxed_in": "r²SCAN", "starting_structure": "a calculated one from the Open Quantum Materials Database"}, "ground_state": {"method": "r²SCAN", "program": "our DFT code", "energy_above_hull_meV_per_atom": 0, "magnetic_order": "none"}, "run_times": {"this_property": ["Our DFT code, r²SCAN single point with Bader charges (12 atoms, 147 k-points): 26 s on 4 vCPUs (AMD EPYC)."]}}